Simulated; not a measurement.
{"formula": "K4(CO3)2·3H2O", "space_group": "C2/c", "property": "orbital make-up of the electronic states", "method": {"name": "r²SCAN+rVV10, with Löwdin's projections of the states", "program": "our DFT code", "known_error": "In our tests on 61 crystals, our DFT code and VASP agreed within 0.05 eV on a centre and 1 point on a share nine times in ten, but another choice of orbitals often changes a share by 10 to 60% of itself, and typically moves a centre by 0.1 eV, or by 0.3 for an early metal's d and 0.7 for a metal's p."}, "notes": ["Our DFT code projects the states on free atoms' orbitals, made orthogonal by Löwdin's method, and our own script averages over energy, so counts and shares are approximate.", "A shell's centre is the mean energy of the middle 80% of its filled states, over all its element's atoms, and its marks are the means around their 10% and 90% points. Its count includes its share of the bonds, so a formally empty shell has one too.", "What a shell has below the lowest energy that is counted, as in the 2s bands of N, O and F, is left out, so its count can be short.", "Energies are from the valence-band top, and states are counted down to −12 eV, or −17 for K 3p. A shell may have gaps between its marks, so its centre is a mean and needn't be a level. Weight in a distant band can pull a mark far out, and the centre too.", "The shares of the highest filled and the lowest empty state are means over any states that are degenerate with them. Those within 0.3 eV can differ, since a flatter band nearby can outweigh that state.", "The remaining notes are on the crystal's structure and ground state.", "The gap in r²SCAN+rVV10 is typically 20 to 30% too narrow, by our tests."], "caution": "Some of these results are doubtful; see the notes after them.", "structure": {"cell": {"a": 11.743, "b": 13.552, "c": 7.032, "beta": 120.51}, "sites": [["K", "4e", 0, 0.1135, 0.25], ["K", "4e", 0, 0.8159, 0.25], ["K", "8f", 0.1448, 0.3506, 0.5434], ["H", "8f", 0.0689, 0.453, 0.8481], ["H", "8f", 0.1771, 0.0275, 0.6287], ["H", "8f", 0.2128, 0.0721, 0.0478], ["C", "8f", 0.1913, 0.3249, 0.1509], ["O", "4e", 0, 0.4998, 0.25], ["O", "8f", 0.1047, 0.2693, 0.1546], ["O", "8f", 0.1478, 0.041, 0.08], ["O", "8f", 0.1748, 0.3566, 0.9643], ["O", "8f", 0.2033, 0.1506, 0.6663]], "relaxed_in": "r²SCAN+rVV10", "starting_structure": "a measured one from the Crystallography Open Database"}, "values": {"filled_shells": {"K 3p": {"electrons_per_atom": 6.0, "centre_eV": -11.92, "lower_mark_eV": -12.1, "upper_mark_eV": -11.7}, "H 1s": {"electrons_per_atom": 0.4, "centre_eV": -7.41, "lower_mark_eV": -8.6, "upper_mark_eV": -4.4}, "C 2p": {"electrons_per_atom": 1.4, "centre_eV": -5.7, "lower_mark_eV": -6.6, "upper_mark_eV": -5.0}, "O 2p": {"electrons_per_atom": 4.9, "centre_eV": -3.28, "lower_mark_eV": -7.4, "upper_mark_eV": -0.9}}, "shares_within_0.3_eV_of_the_valence_band_top_percent": {"O 2p": 98, "the rest": 2}, "shares_within_0.3_eV_of_the_conduction_band_bottom_percent": {"H 1s": 12, "O 2p": 3, "C 2p": 2, "the rest": 83}, "shares_of_the_highest_filled_state_percent": {"O 2p": 99, "the rest": 1}, "shares_of_the_lowest_empty_state_percent": {"H 1s": 12, "O 2p": 1, "the rest": 87}}, "ground_state": {"method": "r²SCAN+rVV10", "program": "our DFT code", "energy_above_hull_meV_per_atom": 0, "magnetic_order": "none"}, "notes_on_the_results": {"notes": ["The highest energy at which K 3p holds most of the states is −11.59 eV, and the next band begins 2.85 eV above that.", "The rest of the states lies in shells that aren't named, such as most elements' outer s, or in no orbital, as between the atoms. At the conduction-band bottom it is so large that the named shells are a poor description. Most metals' empty p shells aren't projected on, so their neighbours' counts and shares take in part of that weight."]}, "run_times": {"this_property": ["Our DFT code, r²SCAN+rVV10 single point with density of states (42 atoms, 36 k-points, 441-point k-mesh for the density of states): 77 s on 16 vCPUs (AMD EPYC)."]}}